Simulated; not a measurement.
{"formula": "Li6Pd2O7", "space_group": "P-1", "property": "spin–orbit splittings at the band edges", "method": {"name": "r²SCAN with spin–orbit coupling", "program": "dft", "known_error": "In our tests on 11 semiconductors with no atom heavier than tellurium, r²SCAN's split-off energies were typically 5% under the measured ones (in Carrier and Wei, arXiv:cond-mat/0403409), while its gaps are usually too narrow, and its spin splittings have had only one test against measurement (Sakano et al., arXiv:1205.3005)."}, "notes": ["The bands, and so the gap, were made self-consistent with spin–orbit coupling, with no atom moved.", "The crystal has an inversion, which with time reversal keeps every level twofold, so no band's spins are split.", "Coordinates of k are in the reciprocal axes of the conventional cell.", "The remaining notes are on the crystal's structure and ground state.", "In our tests on compounds of Rh, Ir, Pd, Pt or Au with oxygen or a halogen, the gap in r²SCAN was typically 30 to 50% narrower than HSE06's, which may itself be too wide."], "structure": {"cell": {"a": 5.081, "b": 5.097, "c": 5.812, "alpha": 72.8, "beta": 88.84, "gamma": 79.54}, "sites": [["Li", "2i", 0.1287, 0.2942, 0.6928], ["Li", "2i", 0.137, 0.2702, 0.169], ["Li", "2i", 0.4227, 0.7234, 0.5564], ["Pd", "2i", 0.3694, 0.7526, 0.0649], ["O", "1a", 0, 0, 0], ["O", "2i", 0.237, 0.5199, 0.3639], ["O", "2i", 0.2745, 0.5096, 0.8759], ["O", "2i", 0.4912, 0.9948, 0.2405]], "relaxed_in": "r²SCAN", "starting_structure": "a calculated one from the Open Quantum Materials Database"}, "values": {"r²SCAN_gap_without_the_coupling_eV": 1.21, "r²SCAN_gap_with_the_coupling_eV": 1.21, "valence_top_at": "zone-boundary point k = (0.5, 0, −0.5)", "conduction_bottom_at": "Γ", "valence_spin_splitting_meV": 0, "valence_spin_splitting_coefficient_α_eV_Å": 0, "conduction_spin_splitting_meV": 0, "conduction_spin_splitting_coefficient_α_eV_Å": 0}, "ground_state": {"method": "r²SCAN", "program": "dft", "energy_above_hull_meV_per_atom": 46, "magnetic_order": "none"}, "notes_on_the_results": {"notes": ["Without the coupling, neither edge is a threefold level that lies clear of the other bands, so no split-off energy is given."]}, "run_times": {"this_property": ["r²SCAN+SOC single point with band energies (15 atoms, 72 k-points, with a search for the band edges over many further k-points): 14 s on 16 vCPUs (Intel Xeon)."]}}